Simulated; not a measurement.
{"step": "cyclo[C(CHCH2)CHCHCHCH]* + O* → cyclo[C(CHCH)CHCHCHCH]* + OH*", "face": "Ni(111)", "about": "Part of a network of reactions for the thermal atomic layer deposition of Ni on itself. The slab was cut from the crystal at rev-vdW-DF2's lattice (a = 3.497 Å), and is 6.1 Å thick, with its lowest 50% of atoms held. It's a magnet in rev-vdW-DF2, with up to 0.7 μB on an atom, and the learned potentials that proposed its structures take no spin. In rev-vdW-DF2's tests of this slab with Cl, CO and an adatom, a finer k-mesh than the energies' moved an energy of adsorption by up to 0.01 eV (0.8%), a wider cell (where the site was the same) by 0.007 eV (0.4%), and more held layers by 0.01 eV (0.6%), where the percentages are of those energies' mean size. r²SCAN+rVV10 makes the clean slab a stronger magnet than rev-vdW-DF2 does (0.81 μB an atom against 0.65), and can stand apart on it: counted from CH₄ and H₂, it puts a C atom 0.48 eV higher, against at most 0.13 on the pure metals without spin.", "method": "Plane-wave PAW DFT in our DFT code. rev-vdW-DF2 made the structures and vibrations, from starts that learned potentials proposed, and r²SCAN+rVV10, optB88-vdW and RPBE are single points on those structures. optB88-vdW is close kin to rev-vdW-DF2, so their agreement shows little, and RPBE has no dispersion, so it binds large fragments too weakly. A star marks what is adsorbed. Each fragment is alone in its cell on a clean face, where a film that grows is crowded and rough. Energies are electronic, with no zero-point energy unless they say so. The slab is Ni64, with its lowest 32 atoms held, in a cell of 0.85 nm² by 22.5 Å, with a dipole correction. Its k-mesh is 2×2 shifted for structures and 3×3 shifted for energies, which are extrapolated from a Gaussian smearing of 0.2 eV. Each energy had a search for lower electronic states. rev-vdW-DF2's also tested for a magnet, and the other methods have spin only where it found one. Wavenumbers are with the slab held still, so by the reduced mass the stretch of a bond to one of its atoms is too low, by up to about half where that atom is much the lighter. Reactants and products are each at their lowest found, and apart, from runs that aren't among those timed here. Atoms count as bonded within 1.22 times the sum of their covalent radii plus 0.1 Å, and hollows of different stacking aren't told apart.", "search": "The learned potential PET-MAD began 18 scans and 40 guesses with the bonds half made, and refined the lowest, which it also tried at 24 other places. Another learned potential climbed from 32 copies of the lowest tops. DFT tried 2 of the lowest paths, and a lower one may exist. Moves between sites and conformers are taken to be faster than the step. One calculator jumped between all these structures, which is the likely cause of any warning on its trajectory's energy.", "known_errors": ["Against 15 barriers of small molecules on Ru, Rh, Ir and NiAl, derived from measurements (three are those of functionals that match molecular beams, one of them RPBE), the mean absolute error was 0.41 eV (46% of the mean size) in rev-vdW-DF2, 0.50 (55%) in r²SCAN+rVV10, 0.35 (39%) in optB88-vdW and 0.16 (18%) in RPBE. On average rev-vdW-DF2 put the 7 from the gas 0.56 eV (77%) too low, the 5 splittings on the surface 0.29 eV (31%) too low and the 3 recombinations 0.28 eV (22%) too high. In rev-vdW-DF2, 29 differences between them of over 0.2 eV (0.87 on average) were 58% off, and 86% had the right sign. So rev-vdW-DF2 missed our pass mark (0.2 eV and 25%, with differences under 50% off and 85% right in sign). RPBE met it. Trends between faces are barely tested. No measured case had a halogen, a precursor or a large ligand, or was on Mo or a silicide.", "A random 162 steps were searched again on PET-MAD alone, about three times as hard and from another seed. In rev-vdW-DF2 its top was over 0.1 eV lower (about 14% of a typical barrier) in 24, and that much higher in 11. Only 10 of the lower ones were converged saddles that lead to the products, and those were at most 0.5 eV lower.", "As a test of the program alone, VASP made r²SCAN+rVV10 single points on the same structures for 1099 steps of smaller fragments without spin. Its barriers differed from our DFT code's by a mean 0.004 eV (0.6% of their mean size), and by at most 0.03."], "outcome": "The top is a saddle that was converged on DFT's forces, with a negative curvature along its mode. DFT relaxations from its two sides gave the structures before and after it. Those could stop at 0.05 eV/Å, so either may be a shelf and no true minimum.", "top_above_the_reactants_eV": {"rev-vdW-DF2": 1.21, "r²SCAN+rVV10": 1.08, "optB88-vdW": 1.27, "RPBE": 1.27, "range": "0.19 eV, 16% of their mean size (0.19 eV without RPBE)"}, "reaction_energy_eV": {"rev-vdW-DF2": 0.21, "r²SCAN+rVV10": 0.01, "optB88-vdW": 0.24, "RPBE": 0.27, "range": "0.26 eV, 142% of their mean size (0.23 eV without RPBE)", "signs": "too near zero to tell"}, "rates": {"about": "By transition-state theory, at kT/h over the highest in free energy of the top and the two sides, with no tunnelling, diffusion or count of equivalent paths. Where two fragments meet, a constant is per site, and is to be multiplied by both coverages. The adsorbate's atoms vibrate harmonically on a rigid slab, with imaginary modes and those under 50 cm⁻¹ raised to that, which understates the entropy of what is loosely bound.", "°C": [200, 300, 400], "forward": {"rev-vdW-DF2_zero_point_change_to_the_top_eV": -0.15, "rev-vdW-DF2_prefactor_over_the_top_at_300_°C_per_s": "6.1e+12", "log10_rate_constant_per_s": {"rev-vdW-DF2": [1.4, 3.5, 4.9], "r²SCAN+rVV10": [2.9, 4.6, 5.9], "optB88-vdW": [0.8, 2.9, 4.5], "RPBE": [0.8, 3.0, 4.5], "range": [2.1, 1.7, 1.4], "range_without_RPBE": [2.1, 1.7, 1.4]}}, "backward": {"rev-vdW-DF2_zero_point_change_to_the_top_eV": -0.12, "rev-vdW-DF2_prefactor_over_the_top_at_300_°C_per_s": "6.7e+12", "log10_rate_constant_per_s": {"rev-vdW-DF2": [3.4, 5.1, 6.2], "r²SCAN+rVV10": [2.7, 4.5, 5.7], "optB88-vdW": [3.1, 4.8, 6.0], "RPBE": [3.4, 5.1, 6.2], "range": [0.7, 0.6, 0.5], "range_without_RPBE": [0.7, 0.6, 0.5]}}}, "in_rev-vdW-DF2": {"apart": {"cyclo[C(CHCH2)CHCHCHCH]*": "C to 3 Ni; C to 1 Ni (×5)", "O*": "O to 3 Ni", "cyclo[C(CHCH)CHCHCHCH]*": "C to 3 Ni; C to 1 Ni (×6)", "OH*": "O to 3 Ni"}, "along_the_path": {"before": {"eV_against_the_top_on_the_structures_mesh": -1.2, "parting_C1–H2_Å": 1.09, "forming_H2–O15_Å": 2.57, "bonded": "C to 1 Ni (×7); O to 3 Ni"}, "top": {"eV_against_the_top_on_the_structures_mesh": 0.0, "parting_C1–H2_Å": 1.44, "forming_H2–O15_Å": 1.27, "bonded": "C to 3 Ni; H to 1 Ni; C to 1 Ni (×6); O to 3 Ni"}, "after": {"eV_against_the_top_on_the_structures_mesh": -0.69, "parting_C1–H2_Å": 2.53, "forming_H2–O15_Å": 0.98, "bonded": "C to 3 Ni; C to 1 Ni (×6); O to 2 Ni"}}, "at_the_top": {"bonds_to_the_slab_Å": {"C1–Ni(s)": [2.05, 2.13, 2.17], "H2–Ni(s)": [1.8], "C4–Ni(s)": [2.01], "C6–Ni(s)": [2.32], "C7–Ni(s)": [2.0], "C9–Ni(s)": [2.1], "C11–Ni(s)": [2.1], "C13–Ni(s)": [1.99], "O15–Ni(s)": [1.88, 1.88, 2.16]}, "own_bonds_Å": {"C1–C4": 1.43, "C4–C6": 1.45, "C6–C7": 1.46, "C7–C9": 1.46, "C9–C11": 1.44, "C6–C13": 1.46, "C11–C13": 1.47}, "bader_charge_e": -1.31, "bader_charges_e": {"C1": -0.43, "C4": -0.08, "C6": -0.07, "C7": -0.12, "C9": -0.11, "C11": -0.12, "C13": -0.12, "O15": -0.96}, "work_function_eV": {"clean": 5.33, "with_it": 4.25}, "d_band_centre_of_the_bonded_atoms_when_clean_eV": -1.46, "moment_of_the_cell_μB": {"clean": 41.45, "with_it": 40.12}, "largest_move_of_a_slab_atom_Å": 0.16, "wavenumbers_cm-1": "1561i 75 109 145 242 271 307 318 347 354 396 454 474 513 570 584 654 713 722 749 757 777 836 854 865 959 967 1020 1030 1111 1142 1186 1218 1255 1287 1312 1337 1358 1408 2727 3005 3062 3064 3083 3099", "structure_Å": "C1 0.00 0.00 1.60; H2 1.42 0.12 1.72; H3 -0.03 -1.05 2.00; C4 -1.09 0.81 2.06; H5 -1.90 0.34 2.65; C6 -1.12 2.25 1.97; C7 -2.34 3.06 2.05; H8 -3.26 2.69 2.52; C9 -1.94 4.46 2.10; H10 -2.57 5.25 2.49; C11 -0.50 4.52 2.06; H12 0.08 5.36 2.45; C13 0.02 3.16 1.97; H14 0.99 2.87 2.38; O15 2.60 -0.20 1.37; Ni(s) 1.15 0.68 0.04; Ni(s) -1.36 0.63 0.08; Ni(s) -0.11 -1.51 0.04; Ni(s) -0.03 2.82 0.01; Ni(s) -2.60 2.81 0.08; Ni(s) -1.30 4.95 0.16; Ni(s) 2.44 -1.52 0.04; Ni(s) 3.67 0.68 0.11"}}, "run_times": ["a search for a fragment's poses with the learned potential PET-MAD (78 atoms): 1,142 s on 16 vCPUs (Intel Xeon).", "a search for a step's saddles with the learned potential PET-MAD (79 atoms): 430 s on 16 vCPUs (AMD EPYC).", "rev-vdW-DF2 search for a saddle and its ends in our DFT code, with the learned potential PET-MAD choosing the steps (79 atoms): 899 s on 16 vCPUs (AMD EPYC).", "rev-vdW-DF2 relaxation of a slab in our DFT code (64 atoms): 78 s on 16 vCPUs (AMD EPYC).", "rev-vdW-DF2 single point on a slab in our DFT code, with a search for lower electronic states, 3 runs (64 to 79 atoms): 145 to 255 s each on 16 vCPUs (AMD EPYC, Intel Xeon).", "r²SCAN+rVV10 single point on a slab in our DFT code, with a search for lower electronic states, 2 runs (64 to 79 atoms): 441 to 550 s each on 16 vCPUs (AMD EPYC, Intel Xeon).", "optB88-vdW single point on a slab in our DFT code, with a search for lower electronic states, 2 runs (64 to 79 atoms): 158 to 241 s each on 16 vCPUs (AMD EPYC, Intel Xeon).", "RPBE single point on a slab in our DFT code, with a search for lower electronic states, 2 runs (64 to 79 atoms): 316 to 324 s each on 16 vCPUs (Intel Xeon).", "searches for saddles and their ends with a learned potential, and not DFT (79 atoms): 12 s on one shared H100.", "rev-vdW-DF2 force constants of an adsorbate by finite differences in our DFT code, 3 runs (79 atoms): 636 to 1,274 s each on 16 vCPUs (AMD EPYC, Intel Xeon)."]}